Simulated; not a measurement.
{"formula": "Na6I5Cl", "space_group": "C2/m", "property": "orbital make-up of the electronic states", "method": {"name": "r²SCAN+rVV10, with Löwdin's projections of the states", "program": "our DFT code", "known_error": "In our tests on 61 crystals, our DFT code and VASP agreed within 0.05 eV on a centre and 1 point on a share nine times in ten, but another choice of orbitals often changes a share by 10 to 60% of itself, and typically moves a centre by 0.1 eV, or by 0.3 for an early metal's d and 0.7 for a metal's p."}, "notes": ["Our DFT code projects the states on free atoms' orbitals, made orthogonal by Löwdin's method, and our own script averages over energy, so counts and shares are approximate.", "A shell's centre is the mean energy of the middle 80% of its filled states, over all its element's atoms, and its marks are the means around their 10% and 90% points. Its count includes its share of the bonds, so a formally empty shell has one too.", "Energies are from the valence-band top, and states are counted down to −17 eV. A shell may have gaps between its marks, so its centre is a mean and needn't be a level. Weight in a distant band can pull a mark far out, and the centre too.", "The shares of the highest filled and the lowest empty state are means over any states that are degenerate with them. Those within 0.3 eV can differ, since a flatter band nearby can outweigh that state.", "These states are calculated without spin–orbit coupling, which would split I 5p.", "The remaining notes are on the crystal's structure and ground state.", "The gap of a halide in r²SCAN+rVV10 is typically 25 to 35% too narrow, by our tests.", "With spin–orbit coupling a gap in r²SCAN+rVV10 is usually too narrow, so it needn't be nearer the real one than the gap without."], "caution": "Some of these results are doubtful; see the notes after them.", "structure": {"cell": {"a": 7.692, "b": 13.313, "c": 7.677, "beta": 109.52}, "sites": [["Na", "4i", 0.2693, 0, 0.7389], ["Na", "8j", 0.2342, 0.3448, 0.7374], ["I", "2a", 0, 0, 0], ["I", "4g", 0, 0.3309, 0], ["I", "4h", 0, 0.1666, 0.5], ["Cl", "2d", 0, 0.5, 0.5]], "relaxed_in": "r²SCAN+rVV10", "starting_structure": "a calculated one from the Alexandria database"}, "values": {"filled_shells": {"I 5p": {"electrons_per_atom": 5.7, "centre_eV": -1.04, "lower_mark_eV": -2.1, "upper_mark_eV": -0.3}, "Cl 3p": {"electrons_per_atom": 5.8, "centre_eV": -2.22, "lower_mark_eV": -2.5, "upper_mark_eV": -1.4}}, "shares_within_0.3_eV_of_the_valence_band_top_percent": {"I 5p": 99, "the rest": 1}, "shares_within_0.3_eV_of_the_conduction_band_bottom_percent": {"I 5p": 3, "the rest": 97}, "shares_of_the_highest_filled_state_percent": {"I 5p": 99}, "shares_of_the_lowest_empty_state_percent": {"the rest": 100}}, "ground_state": {"method": "r²SCAN+rVV10", "program": "our DFT code", "energy_above_hull_meV_per_atom": 19, "magnetic_order": "none"}, "notes_on_the_results": {"notes": ["The rest of the states lies in shells that aren't named, such as most elements' outer s, or in no orbital, as between the atoms. At the conduction-band bottom it is so large that the named shells are a poor description. Most metals' empty p shells aren't projected on, so their neighbours' counts and shares take in part of that weight."]}, "run_times": {"this_property": ["Our DFT code, r²SCAN+rVV10 single point with density of states (12 atoms, 4×4×4 k-mesh, 648-point k-mesh for the density of states): 41 s on 16 vCPUs (Intel Xeon)."]}}